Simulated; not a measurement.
{"formula": "YbBO2(OH)", "space_group": "P2_1/c", "property": "relaxed structure and formation energy", "method": {"name": "r²SCAN", "program": "our DFT code", "known_error": "On oxides and halides in our tests, it missed measured formation enthalpies by 0.07 eV per atom and volumes by 1% on average. Its competing phases and elements may have used any of our builds. Put on one zero, their energies agreed within 0.13 meV per atom in nine of ten, but about one magnetic run in fifty ended in another state."}, "notes": ["A learned potential took the relaxation's first steps, and DFT finished it. No distortion of lower symmetry was looked for, except any that an order of spins or orbitals brings, so the crystal may be unstable against one.", "The values with spin–orbit coupling rest on a further run, with no atom moved. All the others leave it out. In our tests on six compounds, our DFT code and VASP differed by 0.01 eV per atom on average in the coupling's effect on the formation energy.", "The hull is built from a list of measured and predicted phases of these elements, in the same method. Most of those were relaxed by a learned potential and then loosely by DFT, which in a few left the potential's cell as it was.", "A label such as O1 counts that element's sites, in the structure's order.", "The formation energy is relative to fcc Yb, H₂ molecules, α-rhombohedral B and O₂ molecules.", "Our list of phases has no other structure of this formula, so none was compared.", "r²SCAN binds trivalent Yb too weakly, by about 0.6 eV for each Yb atom beyond its usual error, and divalent YbCl₂ by 0.4, in our tests against measurement."], "caution": "Some of these results are doubtful; see the notes after them.", "values": {"formation_energy_eV_per_atom": -2.492, "energy_above_hull_meV_per_atom": 134, "cohesive_energy_eV_per_atom": 5.67, "band_gap_eV": 0.0, "states_at_fermi_level_per_eV_per_atom": 0.1, "unenhanced_sommerfeld_coefficient_mJ_per_K2_per_mol_of_atoms": 0.23, "density_g_per_cm3": 6.01, "volume_Å3_per_atom": 10.71, "magnetic_order": "none", "formation_energy_with_spin_orbit_eV_per_atom": -2.475, "band_gap_with_spin_orbit_eV": 0.0, "states_at_fermi_level_with_spin_orbit_per_eV_per_atom": null, "dimensions_of_bonding": 3, "is_polar": false, "nearest_neighbours_Å": {"H–O": 1.01, "B–O": 1.36, "Yb–O": 2.33}, "neighbours": {"Yb": "7 O (6 at 2.33 to 2.43 and 1 at 3.00 Å) [1 more O at 3.41 Å]", "H": "1 O at 1.01 Å, facing 1 O at 1.57 Å (O–H···O 172°)", "B": "3 O (2 at 1.36 and 1 at 1.42 Å)", "O1": "1 H at 1.01 Å, 1 B at 1.42 Å and 2 Yb at 2.41 and 3.00 Å", "O2": "1 B at 1.36 Å and 3 Yb (2 at 2.42 and 1 at 2.43 Å)", "O3": "1 B at 1.36 Å and 2 Yb at 2.33 and 2.37 Å"}, "shortest_distances_of_other_pairs_Å": {"Yb–B": 2.99, "Yb–Yb": 3.61}, "lowest_mixture_of_other_formulas": [{"formula": "YbBO3", "space_group": "C2/c", "share_of_atoms": 0.833, "formation_energy_eV_per_atom": -3.151, "structure_is_by_analogy": true}, {"formula": "H2", "share_of_atoms": 0.167}], "energy_above_that_mixture_meV_per_atom": 134}, "structure": {"cell": {"a": 3.614, "b": 9.614, "c": 7.916, "beta": 110.78}, "sites": [["Yb", "4e", 0.0738, 0.0095, 0.2813], ["H", "4e", 0.2002, 0.7362, 0.6384], ["B", "4e", 0.2939, 0.2398, 0.082], ["O", "4e", -0.0045, 0.1678, 0.9433], ["O", "4e", 0.3136, 0.1188, 0.5764], ["O", "4e", 0.4682, 0.6586, 0.2818]], "relaxed_in": "r²SCAN", "before_relaxation": {"source": "a guess, made by putting other elements into another crystal's structure, and relaxing or resizing it with learned potentials", "space_group": "P2_1/c", "cell": {"a": 3.586, "b": 9.632, "c": 8.136, "beta": 111.06}, "sites": [["Yb", "4e", 0.0786, 0.0081, 0.2878], ["H", "4e", 0.1956, 0.7381, 0.6486], ["B", "4e", 0.2919, 0.2374, 0.0743], ["O", "4e", 0.0013, 0.1696, 0.9295], ["O", "4e", 0.3114, 0.1205, 0.5736], ["O", "4e", 0.4792, 0.6544, 0.2919]]}}, "notes_on_the_results": {"notes": ["The states at the Fermi level are averaged over about 0.1 eV. Its bands overlap so little that this average may be what gives it most of them, so they and the Sommerfeld coefficient are only rough.", "Through its 7 O, Yb shares edges with 5 Yb and 1 B, and corners with 5 B. Through its 3 O, B shares an edge with 1 Yb, and corners with 5 Yb.", "No moments survive from a start with parallel spins.", "Any gap is under 0.05 eV, as the valence and conduction bands touch or nearly do. They are at most 0.01 eV apart. r²SCAN puts ytterbium's filled 4f states too high, which often closes a gap. In that functional the crystal's electrons nearly fill whole bands, so the real one may well be a semiconductor.", "With spin–orbit coupling it has no gap, as the valence and conduction bands touch. Without it there is none, as they touch.", "No value is given for the states at the Fermi level with spin–orbit coupling, since the states vary too steeply with energy there for an average to describe them."]}, "run_times": {"relaxation_and_ground_state": ["The learned potential PET-MAD, first guess at the structure, which DFT may not use (24 atoms): 13 s on 4 vCPUs (AMD EPYC).", "Our DFT code, r²SCAN single point, 2 runs (24 atoms): 29 s (72 k-points, light settings) and 31 s (36 k-points, spin-polarised) on 4 vCPUs (Intel Xeon).", "Our DFT code, r²SCAN single point, 2 runs (24 atoms): 15 s (72 k-points, spin-polarised, light settings) and 37 s (384 k-points) on 16 vCPUs (Intel Xeon).", "Our DFT code, r²SCAN relaxation (24 atoms, 144 k-points, 9 steps): 33 s on 16 vCPUs (Intel Xeon).", "Our DFT code, r²SCAN single point with band energies, 2 runs (24 atoms, 180 k-points): 6 s (bands at 20 k-points) and 95 s (bands at 292 k-points) on 16 vCPUs.", "Our DFT code, r²SCAN single point with density of states (24 atoms, 72 k-points, 576-point k-mesh for the density of states): 12 s on 16 vCPUs (AMD EPYC).", "Our DFT code, r²SCAN+SOC single point with density of states (24 atoms, 72 k-points, 576-point k-mesh for the density of states): 3.9 min on 16 vCPUs (AMD EPYC).", "Our DFT code, r²SCAN+SOC single point with band energies (24 atoms, 72 k-points, bands at 16 k-points): 29 s on 16 vCPUs (Intel Xeon).", "Together these used 2.1 vCPU-hours."]}}